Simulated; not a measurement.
{"material": "PdSb on Ge(001)", "family": "metallic compounds on silicon and germanium", "design": {"semiconductor": "Ge", "face": "(001)", "contact": "PdSb"}, "name": "PdSb on Ge(001)", "semiconductor": "Ge", "semiconductor_face": "(001)", "contact": "PdSb", "contact_structure": "relaxed from COD 1538673", "contact_space_group": "P6_3/mmc", "spin": "none, so any magnetic order is left out", "terminating_element": null, "segregated_element": null, "method": "Periodic cells of alternating semiconductor and contact, each with two interfaces and its own orientation of the contact, which takes the strain. The learned potential PET-MAD chose each cell's endings and arrangement. Our DFT code then relaxed all but the semiconductor's middle in r²SCAN (PAW, 480 eV). A barrier joins r²SCAN's Fermi level to the bulk's HSE06 band edges through the electrostatic potential in that middle, with spin–orbit coupling in the valence edge. It and the interface energy are means of the cell's two interfaces. The interface energy is against the bulk semiconductor and the strained contact, whose strain energy is the learned potential's, at the chemical potentials given, which are in the middle of any range that is left free, and against the pure element for any added atoms. That with no reservoir has each cell at the potentials that favour it least, of those that the two crystals allow. A relaxation has settled once its forces are under 0.12 eV/Å and the next step promises under 0.03 eV, or once they are under 0.35 eV/Å and two steps have gained under 0.03 eV.", "check_against_measurements": {"summary": "This method failed its comparison with measurements on such contacts. Against published barriers of 12 compound contacts on Si and Ge, half of them sputtered nitrides and most with one reading, it was 0.30 eV off (root mean square). The difference between two contacts was 0.36 eV off, which is worse than the 0.26 eV of predicting none, and had the right sign in only 7 of 18 pairs that differ by 0.2 eV or more. Three of the nitrides, including the worst miss, had an amorphous layer at the interface, which the calculation lacks, but it fails without them too. SiGe and interface energies are unchecked. So these values are this method's, and aren't known to be a real contact's.", "properties": {}}, "known_limit": "In the comparison with measurements, six of the seven contacts on Ge whose electron barriers were calculated under 0.35 eV measure 0.49 to 0.60 eV. So a low calculated electron barrier on Ge, or a high one for holes, is probably not a real contact's.", "notes": ["every interface is clean and at 0 K; the search lets the outer 3 to 4 Å of each crystal mix, which for a reactive metal can take up most or all of the contact, as that may be only 11 Å thick", "the search is short and can miss the lowest arrangement, and the barriers have no image lowering or band bending", "the k-mesh is shifted to leave out the zone's centre, so states at a band's very edge aren't sampled; a negative barrier means that the Fermi level lies in the band, and its size is rough", "VASP supplied the band edges' small steps from the k-mesh to the true extrema, and the spin–orbit shift"], "caution": "Some of these results are doubtful; see the notes after them.", "electron_barrier_eV": 0.66, "hole_barrier_eV": -0.01, "hse06_band_gap_eV": 0.65, "interface_energy_J_per_m2": 0.65, "interface_energy_with_no_reservoir_J_per_m2": 0.83, "values_are": "means over the cells", "cells_without_a_result": 0, "barrier_standard_error_eV": 0.07, "barrier_standard_error_is": "from the 0.14 eV by which such a contact's cells usually scatter", "chemical_potentials_against_the_elements_eV": {"Ge": 0.0, "Pd": -0.44, "Sb": -0.44}, "cells": [{"contact_face": "(10-10)", "contact_strains_percent": [3.6, 0.6], "area_angstrom2": 96.6, "formula": "Ge107Pd41Sb32", "electron_barrier_eV": 0.69, "hole_barrier_eV": -0.04, "interface_energy_J_per_m2": 0.62, "k_mesh": [6, 2, 1], "largest_force_eV_per_angstrom": 0.08, "relaxation_settled": true, "thickest_mixed_layer_angstrom": 0.8, "contact_atoms": 73, "contact_atoms_over_3.6_angstrom_from_the_semiconductors": 47, "structure_from_the_learned_potential": {"lattice_angstrom": [[4.013, 4.013, 0.0], [-12.04, 12.04, 0.0], [2.566, -4.427, 40.979]], "species": ["Sb", "Sb", "Sb", "Sb", "Sb", "Sb", "Sb", "Sb", "Pd", "Pd", "Pd", "Pd", "Pd", "Pd", "Pd", "Pd", "Ge", "Ge", "Ge", "Ge", "Ge", "Ge", "Ge", "Ge", "Ge", "Ge", "Ge", "Ge", "Ge", "Ge", "Ge", "Ge", "Ge", "Ge", "Ge", "Ge", "Ge", "Ge", "Ge", "Ge", "Ge", "Ge", "Ge", "Ge", "Ge", "Ge", "Ge", "Ge", "Ge", "Ge", "Ge", "Ge", "Ge", "Ge", "Ge", "Ge", "Ge", "Ge", "Ge", "Ge", "Ge", "Ge", "Ge", "Ge", "Ge", "Ge", "Ge", "Ge", "Ge", "Ge", "Ge", "Ge", "Ge", "Ge", "Ge", "Ge", "Ge", "Ge", "Ge", "Ge", "Ge", "Ge", "Ge", "Ge", "Ge", "Ge", "Ge", "Ge", "Ge", "Ge", "Ge", "Ge", "Ge", "Ge", "Ge", "Ge", "Ge", "Ge", "Ge", "Ge", "Ge", "Ge", "Ge", "Ge", "Ge", "Ge", "Ge", "Ge", "Ge", "Ge", "Ge", "Ge", "Ge", "Ge", "Ge", "Ge", "Ge", "Ge", "Ge", "Pd", "Ge", "Ge", "Ge", "Ge", "Pd", "Pd", "Pd", "Pd", "Pd", "Pd", "Pd", "Pd", "Sb", "Sb", "Sb", "Sb", "Sb", "Sb", "Sb", "Sb", "Pd", "Pd", "Pd", "Pd", "Pd", "Pd", "Pd", "Pd", "Sb", "Sb", "Sb", "Sb", "Sb", "Sb", "Sb", "Sb", "Pd", "Pd", "Pd", "Pd", "Pd", "Pd", "Pd", "Pd", "Sb", "Sb", "Sb", "Sb", "Sb", "Sb", "Sb", "Sb", "Pd", "Pd", "Pd", "Pd", "Pd", "Pd", "Pd", "Pd"], "cartesian_positions_angstrom": [[-3.694, 11.436, -16.851], [-6.723, 14.533, -16.742], [2.5, 5.611, -16.607], [-4.52, 4.754, -16.513], [-4.184, 8.141, -15.441], [-9.816, 13.978, -15.376], [-0.729, 5.32, -15.29], [-7.501, 10.518, -15.481], [-7.191, 12.936, -14.596], [-5.01, 10.698, -14.596], [-1.778, 7.574, -14.38], [1.747, 4.332, -14.338], [-6.628, 8.119, -14.424], [-9.884, 11.515, -14.284], [-1.32, 3.02, -14.216], [-4.35, 5.948, -13.819], [-8.93, 8.984, -13.548], [-2.829, 9.808, -13.518], [-3.503, 3.669, -13.284], [3.965, 4.062, -13.09], [0.186, 4.0, -12.509], [-8.302, 12.214, -12.522], [-4.001, 6.653, -11.465], [-8.098, 10.04, -11.431], [0.032, 6.151, -11.353], [0.02, 1.878, -11.348], [-3.877, 9.232, -11.333], [-8.121, 14.3, -11.326], [-5.979, 9.923, -10.114], [-2.028, 6.121, -10.012], [-5.942, 5.993, -9.981], [-6.067, 14.07, -9.962], [2.026, 6.034, -9.927], [1.975, 2.032, -9.864], [-6.014, 11.978, -8.64], [-1.998, 4.079, -8.575], [-6.066, 8.003, -8.562], [-1.923, 8.049, -8.498], [-10.017, 12.034, -8.487], [1.982, 4.05, -8.469], [-4.011, 8.041, -7.148], [-4.045, 12.028, -7.134], [-7.985, 12.008, -7.124], [-0.029, 4.048, -7.088], [-3.959, 4.032, -7.079], [4.015, 4.015, -7.083], [-8.03, 10.014, -5.687], [-8.019, 14.028, -5.688], [-4.007, 6.05, -5.685], [-4.019, 10.03, -5.693], [-0.004, 2.022, -5.678], [0.006, 6.041, -5.664], [-2.007, 10.033, -4.257], [-6.02, 10.033, -4.257], [2.007, 6.02, -4.257], [-2.007, 6.02, -4.257], [-6.02, 14.047, -4.257], [2.007, 2.007, -4.257], [-6.02, 8.027, -2.838], [-6.02, 12.04, -2.838], [-2.007, 4.013, -2.838], [-2.007, 8.027, -2.838], [-10.033, 12.04, -2.838], [2.007, 4.013, -2.838], [0.0, 8.027, -1.419], [-4.013, 8.027, -1.419], [4.013, 4.013, -1.419], [0.0, 4.013, -1.419], [-4.013, 12.04, -1.419], [-8.027, 12.04, -1.419], [-4.013, 6.02, 0.0], [-4.013, 10.033, 0.0], [0.0, 2.007, 0.0], [0.0, 6.02, 0.0], [-8.027, 10.033, 0.0], [-8.027, 14.047, 0.0], [2.007, 6.02, 1.419], [-2.007, 6.02, 1.419], [-6.02, 14.047, 1.419], [2.007, 2.007, 1.419], [-2.007, 10.033, 1.419], [-6.02, 10.033, 1.419], [-2.007, 4.013, 2.838], [-2.007, 8.027, 2.838], [-10.033, 12.04, 2.838], [2.007, 4.013, 2.838], [-6.02, 8.027, 2.838], [-6.02, 12.04, 2.838], [4.013, 4.013, 4.257], [0.0, 4.013, 4.257], [-4.013, 12.04, 4.257], [-8.027, 12.04, 4.257], [0.0, 8.027, 4.257], [-4.013, 8.027, 4.257], [-0.006, 2.006, 5.653], [-0.005, 6.002, 5.713], [-7.986, 10.033, 5.666], [-8.031, 14.068, 5.715], [-4.064, 6.013, 5.66], [-4.003, 10.035, 5.702], [-6.008, 10.09, 7.132], [-2.088, 5.962, 7.074], [-9.97, 10.092, 7.092], [-2.006, 9.949, 7.159], [1.942, 2.054, 7.121], [-1.955, 1.97, 7.119], [-5.96, 8.022, 8.472], [-9.962, 12.097, 8.533], [-2.097, 3.968, 8.528], [-6.072, 12.134, 8.588], [-1.978, 7.881, 8.6], [1.978, 4.023, 8.63], [-7.968, 8.274, 9.853], [-7.948, 15.496, 9.844], [-4.026, 7.868, 9.963], [-0.124, 4.663, 9.864], [-8.098, 12.937, 10.046], [-0.01, 7.255, 10.021], [-4.017, 10.102, 10.986], [-6.233, 11.624, 11.218], [-7.757, 9.81, 11.83], [-4.419, 6.286, 11.911], [-11.079, 12.414, 11.98], [-1.106, 3.809, 12.004], [-3.631, 3.862, 12.374], [-8.665, 12.486, 12.442], [1.135, 2.844, 12.826], [-10.047, 10.068, 12.829], [-5.466, 9.382, 12.889], [-2.034, 6.111, 12.837], [-6.671, 6.772, 12.937], [-1.202, 1.378, 12.85], [-2.935, 8.354, 13.832], [-8.46, 14.8, 13.846], [0.377, 5.476, 13.833], [-5.223, 11.811, 13.883], [-8.973, 11.341, 15.022], [-3.229, 4.896, 15.02], [-0.031, 2.13, 15.193], [-6.084, 8.143, 15.214], [-8.561, 8.761, 16.358], [-11.478, 11.669, 16.245], [-2.578, 2.531, 16.251], [-5.724, 5.538, 16.031], [-6.516, 10.728, 16.064], [-9.56, 13.758, 16.25], [-0.65, 4.606, 16.2], [-3.624, 7.459, 16.292], [-4.107, 10.122, 17.324], [-7.048, 13.191, 17.366], [1.99, 4.146, 17.388], [-1.096, 7.099, 17.299], [-7.539, 9.746, 18.617], [-10.537, 12.682, 18.612], [-1.546, 3.609, 18.592], [-4.69, 6.516, 18.559], [-10.052, 10.215, 19.797], [-1.016, 1.128, 19.769], [-4.112, 4.069, 19.636], [-7.119, 7.141, 19.668], [-8.042, 12.223, 19.726], [0.994, 3.118, 19.712], [-2.11, 6.089, 19.705], [-5.101, 9.133, 19.704], [-5.522, 11.728, 20.848], [-8.518, 14.733, 20.902], [0.442, 5.601, 20.804], [-2.664, 8.548, 20.758], [-9.083, 11.21, 22.154], [0.007, 2.086, 22.128], [-3.08, 5.123, 22.032], [-6.082, 8.134, 22.062], [-11.498, 11.76, 23.482], [-2.59, 2.676, 23.126], [-5.678, 5.504, 23.001], [-8.514, 8.666, 23.287], [-9.477, 13.762, 23.2], [-0.431, 4.538, 23.191], [-3.692, 7.531, 23.347], [-6.587, 10.708, 23.152]]}, "structure_relaxed_in_r2scan": {"lattice_angstrom": [[4.013, 4.013, 0.0], [-12.04, 12.04, 0.0], [2.564, -4.442, 40.859]], "species": ["Sb", "Sb", "Sb", "Sb", "Sb", "Sb", "Sb", "Sb", "Pd", "Pd", "Pd", "Pd", "Pd", "Pd", "Pd", "Pd", "Ge", "Ge", "Ge", "Ge", "Ge", "Ge", "Ge", "Ge", "Ge", "Ge", "Ge", "Ge", "Ge", "Ge", "Ge", "Ge", "Ge", "Ge", "Ge", "Ge", "Ge", "Ge", "Ge", "Ge", "Ge", "Ge", "Ge", "Ge", "Ge", "Ge", "Ge", "Ge", "Ge", "Ge", "Ge", "Ge", "Ge", "Ge", "Ge", "Ge", "Ge", "Ge", "Ge", "Ge", "Ge", "Ge", "Ge", "Ge", "Ge", "Ge", "Ge", "Ge", "Ge", "Ge", "Ge", "Ge", "Ge", "Ge", "Ge", "Ge", "Ge", "Ge", "Ge", "Ge", "Ge", "Ge", "Ge", "Ge", "Ge", "Ge", "Ge", "Ge", "Ge", "Ge", "Ge", "Ge", "Ge", "Ge", "Ge", "Ge", "Ge", "Ge", "Ge", "Ge", "Ge", "Ge", "Ge", "Ge", "Ge", "Ge", "Ge", "Ge", "Ge", "Ge", "Ge", "Ge", "Ge", "Ge", "Ge", "Ge", "Ge", "Ge", "Ge", "Pd", "Ge", "Ge", "Ge", "Ge", "Pd", "Pd", "Pd", "Pd", "Pd", "Pd", "Pd", "Pd", "Sb", "Sb", "Sb", "Sb", "Sb", "Sb", "Sb", "Sb", "Pd", "Pd", "Pd", "Pd", "Pd", "Pd", "Pd", "Pd", "Sb", "Sb", "Sb", "Sb", "Sb", "Sb", "Sb", "Sb", "Pd", "Pd", "Pd", "Pd", "Pd", "Pd", "Pd", "Pd", "Sb", "Sb", "Sb", "Sb", "Sb", "Sb", "Sb", "Sb", "Pd", "Pd", "Pd", "Pd", "Pd", "Pd", "Pd", "Pd"], "cartesian_positions_angstrom": [[-3.681, 11.481, -16.819], [-6.711, 14.542, -16.71], [2.503, 5.612, -16.578], [-4.534, 4.764, -16.5], [-4.187, 8.147, -15.418], [-9.81, 13.971, -15.318], [-0.738, 5.301, -15.268], [-7.483, 10.568, -15.487], [-7.173, 12.965, -14.558], [-4.998, 10.691, -14.573], [-1.785, 7.577, -14.366], [1.798, 4.354, -14.307], [-6.638, 8.164, -14.403], [-9.88, 11.518, -14.255], [-1.403, 3.03, -14.2], [-4.334, 5.957, -13.81], [-8.912, 8.99, -13.516], [-2.836, 9.833, -13.482], [-3.538, 3.697, -13.222], [3.996, 4.048, -13.039], [0.162, 3.99, -12.548], [-8.303, 12.212, -12.507], [-4.004, 6.626, -11.435], [-8.09, 10.055, -11.404], [0.013, 6.121, -11.342], [0.007, 1.889, -11.337], [-3.877, 9.205, -11.3], [-8.115, 14.288, -11.295], [-5.967, 9.927, -10.086], [-2.047, 6.093, -9.987], [-5.947, 5.982, -9.961], [-6.062, 14.067, -9.94], [2.014, 6.021, -9.921], [1.969, 2.034, -9.85], [-6.02, 11.977, -8.618], [-1.998, 4.061, -8.561], [-6.065, 7.991, -8.545], [-1.926, 8.033, -8.486], [-10.025, 12.033, -8.482], [1.976, 4.048, -8.462], [-4.01, 8.033, -7.148], [-4.045, 12.028, -7.122], [-7.997, 12.01, -7.118], [-0.027, 4.044, -7.081], [-3.963, 4.017, -7.073], [4.01, 4.014, -7.082], [-8.032, 10.018, -5.684], [-8.018, 14.03, -5.687], [-4.008, 6.041, -5.686], [-4.018, 10.024, -5.694], [-0.006, 2.017, -5.677], [0.005, 6.033, -5.658], [-2.007, 10.033, -4.257], [-6.02, 10.033, -4.257], [2.007, 6.02, -4.257], [-2.007, 6.02, -4.257], [-6.02, 14.047, -4.257], [2.007, 2.007, -4.257], [-6.02, 8.027, -2.838], [-6.02, 12.04, -2.838], [-2.007, 4.013, -2.838], [-2.007, 8.027, -2.838], [-10.033, 12.04, -2.838], [2.007, 4.013, -2.838], [0.0, 8.027, -1.419], [-4.013, 8.027, -1.419], [4.013, 4.013, -1.419], [0.0, 4.013, -1.419], [-4.013, 12.04, -1.419], [-8.027, 12.04, -1.419], [-4.013, 6.02, 0.0], [-4.013, 10.033, 0.0], [0.0, 2.007, 0.0], [0.0, 6.02, 0.0], [-8.027, 10.033, 0.0], [-8.027, 14.047, 0.0], [2.007, 6.02, 1.419], [-2.007, 6.02, 1.419], [-6.02, 14.047, 1.419], [2.007, 2.007, 1.419], [-2.007, 10.033, 1.419], [-6.02, 10.033, 1.419], [-2.007, 4.013, 2.838], [-2.007, 8.027, 2.838], [-10.033, 12.04, 2.838], [2.007, 4.013, 2.838], [-6.02, 8.027, 2.838], [-6.02, 12.04, 2.838], [4.013, 4.013, 4.257], [0.0, 4.013, 4.257], [-4.013, 12.04, 4.257], [-8.027, 12.04, 4.257], [0.0, 8.027, 4.257], [-4.013, 8.027, 4.257], [-0.006, 2.006, 5.652], [-0.001, 6.003, 5.716], [-7.988, 10.029, 5.668], [-8.03, 14.07, 5.721], [-4.055, 6.016, 5.657], [-4.0, 10.037, 5.694], [-6.002, 10.094, 7.122], [-2.081, 5.975, 7.07], [-9.97, 10.097, 7.096], [-2.006, 9.959, 7.142], [1.946, 2.054, 7.116], [-1.958, 1.99, 7.124], [-5.942, 8.028, 8.447], [-9.957, 12.104, 8.533], [-2.086, 3.989, 8.536], [-6.072, 12.126, 8.584], [-1.954, 7.907, 8.582], [1.977, 4.03, 8.627], [-7.939, 8.239, 9.844], [-7.945, 15.495, 9.833], [-4.013, 7.86, 9.942], [-0.116, 4.698, 9.865], [-8.115, 12.937, 10.063], [-0.003, 7.299, 10.026], [-4.011, 10.085, 10.977], [-6.274, 11.603, 11.188], [-7.736, 9.755, 11.843], [-4.426, 6.285, 11.89], [-11.068, 12.445, 11.968], [-1.119, 3.799, 11.995], [-3.67, 3.875, 12.413], [-8.652, 12.494, 12.494], [1.114, 2.881, 12.858], [-10.033, 10.071, 12.808], [-5.447, 9.367, 12.857], [-2.055, 6.132, 12.844], [-6.671, 6.821, 12.906], [-1.199, 1.35, 12.877], [-2.841, 8.414, 13.861], [-8.444, 14.815, 13.854], [0.36, 5.491, 13.847], [-5.273, 11.79, 13.875], [-8.975, 11.326, 15.04], [-3.188, 4.934, 15.05], [-0.036, 2.134, 15.199], [-6.054, 8.164, 15.19], [-8.596, 8.766, 16.34], [-11.475, 11.615, 16.266], [-2.529, 2.521, 16.229], [-5.676, 5.606, 16.057], [-6.528, 10.69, 16.116], [-9.606, 13.761, 16.247], [-0.638, 4.654, 16.248], [-3.561, 7.49, 16.335], [-4.091, 10.128, 17.305], [-7.112, 13.122, 17.32], [1.991, 4.141, 17.358], [-1.016, 7.182, 17.251], [-7.542, 9.738, 18.6], [-10.555, 12.656, 18.6], [-1.53, 3.588, 18.584], [-4.715, 6.509, 18.557], [-10.05, 10.173, 19.711], [-1.044, 1.117, 19.76], [-4.075, 4.061, 19.646], [-7.122, 7.141, 19.67], [-8.06, 12.204, 19.712], [1.008, 3.08, 19.694], [-2.114, 6.105, 19.588], [-5.106, 9.132, 19.652], [-5.53, 11.702, 20.791], [-8.49, 14.728, 20.854], [0.408, 5.567, 20.743], [-2.67, 8.544, 20.683], [-9.089, 11.182, 22.1], [-0.016, 2.06, 22.101], [-3.057, 5.161, 21.979], [-6.066, 8.175, 22.018], [-11.507, 11.724, 23.376], [-2.599, 2.67, 23.022], [-5.683, 5.574, 22.881], [-8.502, 8.627, 23.218], [-9.494, 13.735, 23.11], [-0.463, 4.53, 23.108], [-3.64, 7.553, 23.217], [-6.604, 10.722, 23.11]]}}, {"contact_face": "(10-11)", "contact_strains_percent": [4.3, -1.4], "area_angstrom2": 112.7, "formula": "Ge123Pd33Sb32", "electron_barrier_eV": 0.7, "hole_barrier_eV": -0.05, "interface_energy_J_per_m2": 0.69, "rough_electron_barriers_at_the_semiconductors_upper_and_lower_faces_from_the_field_in_its_middle_eV": [0.61, 0.79], "k_mesh": [4, 2, 1], "largest_force_eV_per_angstrom": 0.075, "relaxation_settled": true, "thickest_mixed_layer_angstrom": 0.0, "contact_atoms": 65, "contact_atoms_over_3.6_angstrom_from_the_semiconductors": 39, "structure_from_the_learned_potential": {"lattice_angstrom": [[4.013, 8.027, 0.0], [-12.04, 4.013, 0.0], [-3.696, 0.998, 37.545]], "species": ["Pd", "Pd", "Pd", "Pd", "Sb", "Sb", "Sb", "Sb", "Pd", "Pd", "Pd", "Sb", "Pd", "Sb", "Sb", "Sb", "Pd", "Pd", "Ge", "Ge", "Ge", "Ge", "Ge", "Ge", "Ge", "Ge", "Ge", "Ge", "Ge", "Ge", "Ge", "Ge", "Ge", "Ge", "Ge", "Ge", "Ge", "Ge", "Ge", "Ge", "Ge", "Ge", "Ge", "Ge", "Ge", "Ge", "Ge", "Ge", "Ge", "Ge", "Ge", "Ge", "Ge", "Ge", "Ge", "Ge", "Ge", "Ge", "Ge", "Ge", "Ge", "Ge", "Ge", "Ge", "Ge", "Ge", "Ge", "Ge", "Ge", "Ge", "Ge", "Ge", "Ge", "Ge", "Ge", "Ge", "Ge", "Ge", "Ge", "Ge", "Ge", "Ge", "Ge", "Ge", "Ge", "Ge", "Ge", "Ge", "Ge", "Ge", "Ge", "Ge", "Ge", "Ge", "Ge", "Ge", "Ge", "Ge", "Ge", "Ge", "Ge", "Ge", "Ge", "Ge", "Ge", "Ge", "Ge", "Ge", "Ge", "Ge", "Ge", "Ge", "Ge", "Ge", "Ge", "Ge", "Ge", "Ge", "Ge", "Ge", "Ge", "Ge", "Ge", "Ge", "Ge", "Ge", "Ge", "Ge", "Ge", "Ge", "Ge", "Ge", "Ge", "Ge", "Ge", "Ge", "Ge", "Ge", "Ge", "Ge", "Ge", "Pd", "Pd", "Pd", "Sb", "Sb", "Sb", "Pd", "Pd", "Sb", "Pd", "Pd", "Sb", "Sb", "Sb", "Sb", "Pd", "Pd", "Pd", "Pd", "Sb", "Sb", "Sb", "Sb", "Pd", "Pd", "Pd", "Pd", "Sb", "Sb", "Sb", "Sb", "Pd", "Pd", "Pd", "Pd", "Sb", "Sb", "Sb", "Sb", "Pd", "Pd", "Pd", "Pd", "Sb", "Sb", "Sb", "Sb"], "cartesian_positions_angstrom": [[-6.476, 6.548, -14.903], [-10.545, 5.688, -14.878], [-2.485, 7.692, -14.814], [1.57, 8.601, -14.843], [-1.965, 5.253, -13.668], [-5.837, 4.17, -13.688], [2.457, 6.28, -13.662], [-5.926, 11.272, -13.588], [-7.161, 8.92, -13.583], [-3.393, 2.989, -13.526], [-3.491, 10.034, -13.425], [-0.715, 2.081, -13.38], [0.584, 4.419, -13.373], [-8.702, 6.788, -13.258], [-4.702, 7.612, -13.13], [-0.498, 8.472, -13.035], [-4.058, 5.248, -11.74], [-7.911, 10.738, -11.62], [0.06, 6.116, -11.52], [-8.02, 2.804, -11.173], [-3.971, 2.63, -11.137], [-8.058, 5.341, -11.092], [-0.059, 1.098, -11.037], [-2.146, 5.908, -10.213], [2.21, 6.166, -10.141], [-5.847, 5.914, -10.099], [-6.127, 10.191, -10.02], [-6.022, 2.132, -9.861], [-10.078, 5.93, -9.834], [-2.009, 1.953, -9.792], [-5.994, 8.04, -8.736], [-2.06, 7.96, -8.693], [2.043, 4.096, -8.673], [-1.913, 4.063, -8.539], [1.908, 7.958, -8.448], [-5.978, 4.092, -8.406], [-10.059, 3.985, -8.357], [-7.985, 8.016, -7.217], [-4.039, 8.038, -7.2], [0.085, 4.044, -7.138], [-0.118, 7.996, -7.12], [-3.928, 4.027, -7.086], [3.941, 8.021, -7.044], [-8.011, 4.027, -7.03], [0.002, 2.033, -5.683], [-0.007, 6.017, -5.678], [-8.025, 6.058, -5.685], [-8.027, 9.997, -5.694], [-4.018, 1.997, -5.692], [-4.007, 6.05, -5.699], [-4.008, 10.011, -5.687], [-6.02, 10.033, -4.257], [-10.033, 6.02, -4.257], [-6.02, 2.007, -4.257], [-6.02, 6.02, -4.257], [2.007, 6.02, -4.257], [-2.007, 2.007, -4.257], [-2.007, 6.02, -4.257], [-10.033, 4.013, -2.838], [-10.033, 8.027, -2.838], [-6.02, 4.013, -2.838], [-6.02, 8.027, -2.838], [2.007, 8.027, -2.838], [-2.007, 4.013, -2.838], [-2.007, 8.027, -2.838], [-4.013, 8.027, -1.419], [-8.027, 4.013, -1.419], [0.0, 8.027, -1.419], [-4.013, 4.013, -1.419], [-8.027, 8.027, -1.419], [0.0, 0.0, -1.419], [0.0, 4.013, -1.419], [-4.013, 10.033, 0.0], [-8.027, 6.02, 0.0], [-4.013, 2.007, 0.0], [-4.013, 6.02, 0.0], [-8.027, 10.033, 0.0], [0.0, 2.007, 0.0], [0.0, 6.02, 0.0], [-2.007, 6.02, 1.419], [-6.02, 2.007, 1.419], [2.007, 6.02, 1.419], [-2.007, 2.007, 1.419], [-6.02, 6.02, 1.419], [-6.02, 10.033, 1.419], [-10.033, 6.02, 1.419], [-2.007, 8.027, 2.838], [-6.02, 4.013, 2.838], [2.007, 8.027, 2.838], [-2.007, 4.013, 2.838], [-6.02, 8.027, 2.838], [-10.033, 4.013, 2.838], [-10.033, 8.027, 2.838], [0.0, 4.013, 4.257], [0.0, 8.027, 4.257], [-8.027, 8.027, 4.257], [0.0, 0.0, 4.257], [-4.013, 4.013, 4.257], [-4.013, 8.027, 4.257], [-8.027, 4.013, 4.257], [0.012, 6.029, 5.693], [-4.034, 2.004, 5.691], [-8.043, 10.035, 5.69], [-0.011, 2.0, 5.671], [-4.003, 6.02, 5.692], [-4.019, 10.03, 5.686], [-8.025, 6.019, 5.681], [-10.048, 6.002, 7.079], [-2.015, 1.956, 7.097], [-6.033, 10.01, 7.1], [-6.017, 6.013, 7.108], [-1.99, 6.03, 7.126], [-2.026, 10.041, 7.134], [2.004, 6.056, 7.15], [-1.996, 3.965, 8.465], [-9.986, 8.013, 8.484], [-10.137, 3.993, 8.502], [-5.96, 8.013, 8.543], [-6.122, 4.028, 8.554], [-1.967, 8.042, 8.59], [1.985, 8.056, 8.662], [-4.02, 3.981, 9.835], [0.027, 3.98, 9.864], [-7.983, 8.015, 9.916], [-8.204, 4.08, 9.966], [-3.96, 8.092, 10.021], [0.001, 0.041, 10.091], [-0.026, 8.061, 10.15], [-3.975, 5.965, 11.269], [0.021, 5.89, 11.384], [-8.061, 9.962, 11.396], [-4.096, 10.136, 11.439], [-8.277, 6.1, 11.453], [0.346, 2.123, 11.482], [-4.131, 2.158, 11.5], [-6.058, 5.528, 12.444], [-2.023, 5.296, 12.666], [1.992, 5.197, 12.701], [-6.172, 2.922, 12.777], [-6.09, 9.723, 12.845], [-2.128, 2.708, 12.852], [-9.908, 6.706, 13.201], [-0.331, 1.221, 13.655], [-5.88, 7.485, 14.009], [-9.295, 4.218, 14.629], [2.87, 7.109, 14.878], [-1.234, 6.416, 15.015], [-2.629, 3.936, 15.062], [1.382, 4.931, 15.13], [-5.18, 5.15, 15.144], [-6.582, 2.846, 15.213], [-6.671, 9.894, 15.258], [-8.227, 7.556, 15.304], [-4.135, 1.653, 15.362], [-4.038, 8.676, 15.526], [-0.18, 2.915, 15.599], [-11.343, 4.405, 16.47], [0.803, 7.326, 16.66], [-7.481, 5.214, 16.641], [-3.298, 6.272, 16.754], [1.456, 4.884, 17.902], [-2.578, 3.863, 17.879], [-6.599, 9.938, 17.915], [-6.615, 2.857, 17.928], [-0.025, 2.572, 18.259], [-4.043, 1.619, 18.111], [-8.093, 7.605, 18.102], [-4.087, 8.603, 18.238], [-9.589, 5.304, 18.351], [2.547, 8.319, 18.391], [-5.599, 6.326, 18.385], [-1.49, 7.379, 18.436], [-8.733, 9.97, 19.626], [-0.76, 4.958, 19.616], [-4.81, 10.964, 19.656], [-4.787, 3.966, 19.636], [-0.015, 2.56, 20.962], [-3.987, 1.59, 20.906], [-7.987, 7.618, 20.931], [-3.982, 8.597, 20.973], [2.513, 8.276, 21.175], [-1.391, 7.282, 21.161], [-9.466, 5.298, 21.098], [-5.508, 6.311, 21.151], [-6.964, 11.038, 21.405], [1.108, 5.944, 21.312], [-6.98, 3.989, 21.346], [-2.948, 5.027, 21.362]]}, "structure_relaxed_in_r2scan": {"lattice_angstrom": [[4.013, 8.027, 0.0], [-12.04, 4.013, 0.0], [-3.695, 1.008, 37.48]], "species": ["Pd", "Pd", "Pd", "Pd", "Sb", "Sb", "Sb", "Sb", "Pd", "Pd", "Pd", "Sb", "Pd", "Sb", "Sb", "Sb", "Pd", "Pd", "Ge", "Ge", "Ge", "Ge", "Ge", "Ge", "Ge", "Ge", "Ge", "Ge", "Ge", "Ge", "Ge", "Ge", "Ge", "Ge", "Ge", "Ge", "Ge", "Ge", "Ge", "Ge", "Ge", "Ge", "Ge", "Ge", "Ge", "Ge", "Ge", "Ge", "Ge", "Ge", "Ge", "Ge", "Ge", "Ge", "Ge", "Ge", "Ge", "Ge", "Ge", "Ge", "Ge", "Ge", "Ge", "Ge", "Ge", "Ge", "Ge", "Ge", "Ge", "Ge", "Ge", "Ge", "Ge", "Ge", "Ge", "Ge", "Ge", "Ge", "Ge", "Ge", "Ge", "Ge", "Ge", "Ge", "Ge", "Ge", "Ge", "Ge", "Ge", "Ge", "Ge", "Ge", "Ge", "Ge", "Ge", "Ge", "Ge", "Ge", "Ge", "Ge", "Ge", "Ge", "Ge", "Ge", "Ge", "Ge", "Ge", "Ge", "Ge", "Ge", "Ge", "Ge", "Ge", "Ge", "Ge", "Ge", "Ge", "Ge", "Ge", "Ge", "Ge", "Ge", "Ge", "Ge", "Ge", "Ge", "Ge", "Ge", "Ge", "Ge", "Ge", "Ge", "Ge", "Ge", "Ge", "Ge", "Ge", "Ge", "Ge", "Ge", "Ge", "Pd", "Pd", "Pd", "Sb", "Sb", "Sb", "Pd", "Pd", "Sb", "Pd", "Pd", "Sb", "Sb", "Sb", "Sb", "Pd", "Pd", "Pd", "Pd", "Sb", "Sb", "Sb", "Sb", "Pd", "Pd", "Pd", "Pd", "Sb", "Sb", "Sb", "Sb", "Pd", "Pd", "Pd", "Pd", "Sb", "Sb", "Sb", "Sb", "Pd", "Pd", "Pd", "Pd", "Sb", "Sb", "Sb", "Sb"], "cartesian_positions_angstrom": [[-6.433, 6.524, -14.907], [-10.5, 5.667, -14.878], [-2.48, 7.713, -14.759], [1.628, 8.584, -14.866], [-2.078, 5.231, -13.668], [-5.869, 4.176, -13.663], [2.448, 6.265, -13.619], [-5.958, 11.321, -13.503], [-7.15, 8.925, -13.574], [-3.442, 2.916, -13.507], [-3.572, 10.066, -13.45], [-0.691, 2.063, -13.402], [0.452, 4.494, -13.416], [-8.595, 6.72, -13.26], [-4.716, 7.606, -13.099], [-0.455, 8.407, -13.047], [-4.05, 5.243, -11.721], [-7.926, 10.743, -11.578], [0.071, 6.112, -11.487], [-8.036, 2.818, -11.156], [-3.953, 2.666, -11.093], [-8.02, 5.341, -11.053], [-0.043, 1.143, -11.02], [-2.135, 5.914, -10.185], [2.198, 6.171, -10.093], [-5.832, 5.909, -10.057], [-6.12, 10.187, -9.991], [-6.02, 2.113, -9.885], [-10.052, 5.944, -9.82], [-1.999, 1.954, -9.766], [-5.99, 8.032, -8.713], [-2.064, 7.959, -8.68], [2.043, 4.1, -8.644], [-1.917, 4.068, -8.524], [1.915, 7.963, -8.418], [-5.988, 4.069, -8.403], [-10.066, 3.989, -8.345], [-7.984, 8.012, -7.205], [-4.036, 8.043, -7.186], [0.076, 4.054, -7.12], [-0.116, 7.992, -7.107], [-3.938, 4.022, -7.077], [3.95, 8.023, -7.021], [-8.014, 4.026, -7.016], [0.002, 2.037, -5.676], [-0.01, 6.02, -5.665], [-8.025, 6.059, -5.676], [-8.027, 9.992, -5.688], [-4.018, 1.995, -5.688], [-4.008, 6.05, -5.696], [-4.008, 10.008, -5.68], [-6.02, 10.033, -4.257], [-10.033, 6.02, -4.257], [-6.02, 2.007, -4.257], [-6.02, 6.02, -4.257], [2.007, 6.02, -4.257], [-2.007, 2.007, -4.257], [-2.007, 6.02, -4.257], [-10.033, 4.013, -2.838], [-10.033, 8.027, -2.838], [-6.02, 4.013, -2.838], [-6.02, 8.027, -2.838], [2.007, 8.027, -2.838], [-2.007, 4.013, -2.838], [-2.007, 8.027, -2.838], [-4.013, 8.027, -1.419], [-8.027, 4.013, -1.419], [0.0, 8.027, -1.419], [-4.013, 4.013, -1.419], [-8.027, 8.027, -1.419], [0.0, 0.0, -1.419], [0.0, 4.013, -1.419], [-4.013, 10.033, 0.0], [-8.027, 6.02, 0.0], [-4.013, 2.007, 0.0], [-4.013, 6.02, 0.0], [-8.027, 10.033, 0.0], [0.0, 2.007, 0.0], [0.0, 6.02, 0.0], [-2.007, 6.02, 1.419], [-6.02, 2.007, 1.419], [2.007, 6.02, 1.419], [-2.007, 2.007, 1.419], [-6.02, 6.02, 1.419], [-6.02, 10.033, 1.419], [-10.033, 6.02, 1.419], [-2.007, 8.027, 2.838], [-6.02, 4.013, 2.838], [2.007, 8.027, 2.838], [-2.007, 4.013, 2.838], [-6.02, 8.027, 2.838], [-10.033, 4.013, 2.838], [-10.033, 8.027, 2.838], [0.0, 4.013, 4.257], [0.0, 8.027, 4.257], [-8.027, 8.027, 4.257], [0.0, 0.0, 4.257], [-4.013, 4.013, 4.257], [-4.013, 8.027, 4.257], [-8.027, 4.013, 4.257], [0.009, 6.033, 5.694], [-4.035, 2.005, 5.686], [-8.042, 10.036, 5.688], [-0.013, 2.0, 5.663], [-4.005, 6.02, 5.688], [-4.02, 10.029, 5.682], [-8.027, 6.018, 5.674], [-10.051, 6.004, 7.068], [-2.017, 1.967, 7.088], [-6.031, 10.011, 7.097], [-6.02, 6.016, 7.1], [-1.994, 6.037, 7.123], [-2.028, 10.045, 7.129], [2.005, 6.062, 7.15], [-2.005, 3.973, 8.462], [-10.007, 8.009, 8.47], [-10.123, 3.996, 8.491], [-5.974, 8.012, 8.534], [-6.113, 4.036, 8.551], [-1.974, 8.048, 8.575], [1.991, 8.07, 8.647], [-4.024, 3.997, 9.84], [0.016, 3.982, 9.859], [-8.001, 8.007, 9.894], [-8.194, 4.09, 9.956], [-3.969, 8.09, 10.003], [0.013, 0.045, 10.077], [-0.026, 8.08, 10.116], [-3.979, 5.987, 11.285], [0.022, 5.917, 11.354], [-8.079, 9.957, 11.371], [-4.097, 10.134, 11.419], [-8.267, 6.108, 11.447], [0.374, 2.127, 11.467], [-4.151, 2.16, 11.499], [-6.064, 5.496, 12.439], [-2.006, 5.31, 12.626], [1.978, 5.191, 12.672], [-6.198, 2.923, 12.761], [-6.102, 9.708, 12.793], [-2.134, 2.759, 12.804], [-9.913, 6.702, 13.216], [-0.389, 1.25, 13.622], [-5.845, 7.492, 13.976], [-9.273, 4.298, 14.688], [2.864, 7.141, 14.892], [-1.254, 6.369, 15.009], [-2.612, 3.895, 15.056], [1.438, 4.923, 15.122], [-5.167, 5.118, 15.116], [-6.571, 2.831, 15.213], [-6.665, 9.935, 15.193], [-8.181, 7.563, 15.3], [-4.15, 1.639, 15.346], [-4.059, 8.703, 15.55], [-0.141, 2.908, 15.579], [-11.361, 4.398, 16.489], [0.744, 7.297, 16.658], [-7.456, 5.22, 16.638], [-3.332, 6.285, 16.738], [1.463, 4.877, 17.877], [-2.592, 3.895, 17.904], [-6.581, 9.88, 17.847], [-6.603, 2.864, 17.921], [-0.048, 2.581, 18.229], [-4.044, 1.633, 18.065], [-8.118, 7.609, 18.096], [-4.042, 8.612, 18.26], [-9.59, 5.307, 18.296], [2.528, 8.32, 18.363], [-5.594, 6.338, 18.373], [-1.49, 7.378, 18.429], [-8.72, 10.003, 19.567], [-0.743, 4.955, 19.583], [-4.842, 10.971, 19.593], [-4.774, 3.939, 19.626], [0.022, 2.515, 20.924], [-3.929, 1.547, 20.863], [-7.954, 7.649, 20.926], [-3.992, 8.616, 20.984], [2.556, 8.218, 21.212], [-1.349, 7.244, 21.149], [-9.408, 5.294, 21.042], [-5.487, 6.306, 21.115], [-6.934, 11.028, 21.35], [1.129, 5.923, 21.275], [-6.989, 4.0, 21.302], [-2.936, 5.016, 21.332]]}}, {"contact_face": "(10-10)", "contact_strains_percent": [6.7, -2.3], "area_angstrom2": 96.6, "formula": "Ge105Pd42Sb32", "electron_barrier_eV": 0.64, "hole_barrier_eV": 0.01, "interface_energy_J_per_m2": 0.61, "k_mesh": [4, 2, 1], "largest_force_eV_per_angstrom": 0.071, "relaxation_settled": true, "thickest_mixed_layer_angstrom": 0.1, "contact_atoms": 74, "contact_atoms_over_3.6_angstrom_from_the_semiconductors": 51, "structure_from_the_learned_potential": {"lattice_angstrom": [[8.027, 0.0, 0.0], [0.0, 12.04, 0.0], [1.586, 0.685, 40.355]], "species": ["Sb", "Sb", "Sb", "Sb", "Sb", "Sb", "Sb", "Sb", "Pd", "Pd", "Pd", "Pd", "Pd", "Pd", "Pd", "Pd", "Pd", "Ge", "Ge", "Ge", "Pd", "Ge", "Ge", "Ge", "Ge", "Ge", "Ge", "Ge", "Ge", "Ge", "Ge", "Ge", "Ge", "Ge", "Ge", "Ge", "Ge", "Ge", "Ge", "Ge", "Ge", "Ge", "Ge", "Ge", "Ge", "Ge", "Ge", "Ge", "Ge", "Ge", "Ge", "Ge", "Ge", "Ge", "Ge", "Ge", "Ge", "Ge", "Ge", "Ge", "Ge", "Ge", "Ge", "Ge", "Ge", "Ge", "Ge", "Ge", "Ge", "Ge", "Ge", "Ge", "Ge", "Ge", "Ge", "Ge", "Ge", "Ge", "Ge", "Ge", "Ge", "Ge", "Ge", "Ge", "Ge", "Ge", "Ge", "Ge", "Ge", "Ge", "Ge", "Ge", "Ge", "Ge", "Ge", "Ge", "Ge", "Ge", "Ge", "Ge", "Ge", "Ge", "Ge", "Ge", "Ge", "Ge", "Ge", "Ge", "Ge", "Ge", "Ge", "Ge", "Ge", "Ge", "Ge", "Ge", "Ge", "Ge", "Ge", "Ge", "Ge", "Ge", "Ge", "Pd", "Pd", "Pd", "Pd", "Pd", "Pd", "Pd", "Pd", "Sb", "Sb", "Sb", "Sb", "Sb", "Sb", "Sb", "Sb", "Pd", "Pd", "Pd", "Pd", "Pd", "Pd", "Pd", "Pd", "Sb", "Sb", "Sb", "Sb", "Sb", "Sb", "Sb", "Sb", "Pd", "Pd", "Pd", "Pd", "Pd", "Pd", "Pd", "Pd", "Sb", "Sb", "Sb", "Sb", "Sb", "Sb", "Sb", "Sb", "Pd", "Pd", "Pd", "Pd", "Pd", "Pd", "Pd", "Pd"], "cartesian_positions_angstrom": [[6.416, 11.422, -16.619], [6.377, 5.331, -16.482], [2.432, 11.286, -16.527], [2.413, 5.42, -16.322], [0.211, 2.19, -15.46], [4.159, 2.274, -15.442], [4.774, 8.532, -15.382], [0.64, 8.596, -15.079], [0.24, 5.883, -14.597], [6.241, 3.646, -14.284], [2.135, 3.682, -14.266], [6.168, 0.86, -14.278], [2.753, 7.201, -14.23], [2.152, 0.726, -14.271], [6.564, 10.224, -14.256], [2.938, 10.056, -14.15], [5.438, 6.244, -14.104], [4.221, 12.048, -12.992], [0.147, 11.986, -12.987], [4.162, 4.104, -12.88], [7.24, 7.997, -12.841], [0.146, 4.089, -12.763], [4.556, 8.011, -12.512], [7.956, 9.919, -11.538], [4.071, 2.022, -11.465], [8.046, 1.952, -11.444], [7.972, 6.167, -11.434], [4.059, 10.137, -11.379], [4.019, 5.967, -11.261], [1.965, 10.013, -10.059], [2.043, 2.004, -10.023], [6.049, 2.009, -9.98], [1.935, 6.052, -9.965], [6.074, 10.097, -9.941], [6.053, 5.991, -9.883], [2.005, 12.03, -8.597], [1.991, 4.008, -8.567], [2.011, 8.054, -8.546], [6.025, 8.054, -8.534], [6.036, 0.04, -8.514], [6.037, 3.978, -8.5], [4.002, 12.038, -7.129], [0.024, 0.008, -7.114], [4.0, 4.012, -7.119], [4.018, 8.04, -7.11], [8.031, 8.044, -7.11], [8.041, 4.002, -7.091], [4.003, 2.004, -5.69], [4.011, 6.023, -5.689], [4.012, 10.043, -5.683], [0.01, 2.001, -5.673], [0.004, 6.026, -5.686], [0.004, 10.044, -5.681], [6.02, 10.033, -4.257], [6.02, 2.007, -4.257], [6.02, 6.02, -4.257], [2.007, 10.033, -4.257], [2.007, 2.007, -4.257], [2.007, 6.02, -4.257], [6.02, 12.04, -2.838], [6.02, 4.013, -2.838], [6.02, 8.027, -2.838], [2.007, 12.04, -2.838], [2.007, 4.013, -2.838], [2.007, 8.027, -2.838], [0.0, 8.027, -1.419], [0.0, 0.0, -1.419], [0.0, 4.013, -1.419], [4.013, 8.027, -1.419], [4.013, 0.0, -1.419], [4.013, 4.013, -1.419], [0.0, 10.033, 0.0], [0.0, 2.007, 0.0], [0.0, 6.02, 0.0], [4.013, 10.033, 0.0], [4.013, 2.007, 0.0], [4.013, 6.02, 0.0], [2.007, 6.02, 1.419], [2.007, 10.033, 1.419], [2.007, 2.007, 1.419], [6.02, 6.02, 1.419], [6.02, 10.033, 1.419], [6.02, 2.007, 1.419], [2.007, 8.027, 2.838], [2.007, 12.04, 2.838], [2.007, 4.013, 2.838], [6.02, 8.027, 2.838], [6.02, 12.04, 2.838], [6.02, 4.013, 2.838], [4.013, 4.013, 4.257], [4.013, 8.027, 4.257], [4.013, 0.0, 4.257], [8.027, 4.013, 4.257], [8.027, 8.027, 4.257], [8.027, 0.0, 4.257], [4.01, 6.018, 5.632], [4.011, 10.031, 5.714], [4.012, 2.008, 5.713], [8.023, 6.019, 5.632], [8.024, 10.031, 5.713], [8.026, 2.008, 5.713], [2.002, 6.017, 7.021], [6.016, 6.017, 7.021], [6.018, 1.977, 7.17], [2.005, 1.977, 7.17], [2.003, 10.055, 7.172], [6.017, 10.055, 7.172], [6.015, 4.037, 8.542], [2.002, 4.037, 8.542], [2.006, 7.992, 8.541], [6.018, 7.992, 8.541], [6.014, 12.036, 8.658], [1.999, 12.036, 8.657], [8.021, 4.767, 9.812], [4.008, 4.768, 9.812], [-0.001, 7.276, 9.815], [4.012, 7.277, 9.817], [4.005, 0.003, 10.09], [-0.008, 0.005, 10.094], [1.996, 9.134, 11.383], [6.014, 9.129, 11.384], [6.013, 2.924, 11.377], [1.995, 2.928, 11.378], [8.02, 1.479, 12.103], [-0.011, 10.574, 12.108], [4.006, 10.584, 12.112], [4.004, 1.469, 12.103], [4.004, 4.302, 12.232], [4.003, 7.75, 12.236], [-0.008, 7.728, 12.238], [-0.013, 4.325, 12.237], [2.005, 6.026, 13.201], [5.998, 6.029, 13.208], [6.012, 0.015, 13.375], [1.995, 0.008, 13.373], [-0.015, 2.924, 14.551], [-0.014, 9.127, 14.552], [4.001, 2.924, 14.553], [4.0, 9.135, 14.555], [6.006, 7.514, 15.629], [6.006, 1.494, 15.739], [1.995, 7.514, 15.624], [1.995, 1.493, 15.732], [6.006, 4.541, 15.632], [6.011, 10.564, 15.73], [1.99, 4.544, 15.619], [1.988, 10.564, 15.734], [-0.013, 6.036, 16.816], [-0.012, 0.014, 16.903], [3.999, 6.035, 16.807], [4.001, -0.003, 16.897], [6.006, 8.981, 17.996], [6.012, 3.07, 18.003], [1.99, 8.999, 17.994], [1.988, 3.09, 17.991], [3.985, 7.516, 19.178], [3.978, 1.549, 19.151], [0.001, 7.513, 19.191], [0.013, 1.554, 19.18], [3.998, 4.564, 19.162], [4.005, 10.5, 19.192], [-0.014, 4.568, 19.186], [-0.03, 10.505, 19.183], [5.999, 6.071, 20.393], [6.002, 0.048, 20.272], [2.001, 6.067, 20.428], [1.995, -0.058, 20.326], [3.973, 8.988, 21.534], [3.973, 3.058, 21.472], [0.023, 8.999, 21.522], [-0.032, 3.064, 21.501], [1.988, 7.555, 22.861], [2.001, 1.477, 22.576], [6.016, 7.594, 22.751], [5.958, 1.494, 22.603], [1.996, 4.543, 22.712], [1.994, 10.513, 22.737], [5.949, 4.522, 22.677], [6.011, 10.557, 22.529]]}, "structure_relaxed_in_r2scan": {"lattice_angstrom": [[8.027, 0.0, 0.0], [0.0, 12.04, 0.0], [1.559, 0.689, 40.325]], "species": ["Sb", "Sb", "Sb", "Sb", "Sb", "Sb", "Sb", "Sb", "Pd", "Pd", "Pd", "Pd", "Pd", "Pd", "Pd", "Pd", "Pd", "Ge", "Ge", "Ge", "Pd", "Ge", "Ge", "Ge", "Ge", "Ge", "Ge", "Ge", "Ge", "Ge", "Ge", "Ge", "Ge", "Ge", "Ge", "Ge", "Ge", "Ge", "Ge", "Ge", "Ge", "Ge", "Ge", "Ge", "Ge", "Ge", "Ge", "Ge", "Ge", "Ge", "Ge", "Ge", "Ge", "Ge", "Ge", "Ge", "Ge", "Ge", "Ge", "Ge", "Ge", "Ge", "Ge", "Ge", "Ge", "Ge", "Ge", "Ge", "Ge", "Ge", "Ge", "Ge", "Ge", "Ge", "Ge", "Ge", "Ge", "Ge", "Ge", "Ge", "Ge", "Ge", "Ge", "Ge", "Ge", "Ge", "Ge", "Ge", "Ge", "Ge", "Ge", "Ge", "Ge", "Ge", "Ge", "Ge", "Ge", "Ge", "Ge", "Ge", "Ge", "Ge", "Ge", "Ge", "Ge", "Ge", "Ge", "Ge", "Ge", "Ge", "Ge", "Ge", "Ge", "Ge", "Ge", "Ge", "Ge", "Ge", "Ge", "Ge", "Ge", "Ge", "Ge", "Pd", "Pd", "Pd", "Pd", "Pd", "Pd", "Pd", "Pd", "Sb", "Sb", "Sb", "Sb", "Sb", "Sb", "Sb", "Sb", "Pd", "Pd", "Pd", "Pd", "Pd", "Pd", "Pd", "Pd", "Sb", "Sb", "Sb", "Sb", "Sb", "Sb", "Sb", "Sb", "Pd", "Pd", "Pd", "Pd", "Pd", "Pd", "Pd", "Pd", "Sb", "Sb", "Sb", "Sb", "Sb", "Sb", "Sb", "Sb", "Pd", "Pd", "Pd", "Pd", "Pd", "Pd", "Pd", "Pd"], "cartesian_positions_angstrom": [[6.436, 11.452, -16.611], [6.468, 5.295, -16.457], [2.461, 11.269, -16.477], [2.424, 5.382, -16.337], [0.235, 2.156, -15.47], [4.177, 2.245, -15.423], [4.825, 8.566, -15.376], [0.703, 8.638, -15.059], [0.301, 5.961, -14.556], [6.283, 3.629, -14.322], [2.157, 3.667, -14.288], [6.178, 0.856, -14.236], [2.801, 7.194, -14.278], [2.165, 0.722, -14.232], [6.641, 10.227, -14.271], [2.983, 10.064, -14.102], [5.423, 6.229, -14.183], [4.23, 12.069, -12.949], [0.157, 11.969, -12.97], [4.198, 4.104, -12.893], [7.233, 7.986, -12.878], [0.175, 4.096, -12.782], [4.611, 7.99, -12.516], [7.938, 9.902, -11.523], [4.04, 2.039, -11.452], [8.013, 1.96, -11.442], [7.918, 6.158, -11.418], [4.028, 10.124, -11.403], [3.979, 5.965, -11.275], [1.949, 10.002, -10.06], [2.014, 2.014, -10.019], [6.021, 2.014, -9.97], [1.896, 6.056, -9.967], [6.048, 10.078, -9.94], [6.008, 5.986, -9.871], [1.987, 12.028, -8.604], [1.972, 4.016, -8.569], [2.01, 8.05, -8.542], [6.004, 8.045, -8.528], [6.022, 0.03, -8.517], [6.018, 3.979, -8.49], [3.988, 12.034, -7.131], [0.014, 0.003, -7.115], [3.982, 4.013, -7.118], [4.008, 8.041, -7.102], [8.024, 8.044, -7.116], [8.03, 4.004, -7.09], [3.998, 2.004, -5.695], [4.009, 6.021, -5.689], [4.01, 10.043, -5.682], [0.007, 2.001, -5.676], [0.002, 6.029, -5.688], [0.002, 10.038, -5.683], [6.02, 10.033, -4.257], [6.02, 2.007, -4.257], [6.02, 6.02, -4.257], [2.007, 10.033, -4.257], [2.007, 2.007, -4.257], [2.007, 6.02, -4.257], [6.02, 12.04, -2.838], [6.02, 4.013, -2.838], [6.02, 8.027, -2.838], [2.007, 12.04, -2.838], [2.007, 4.013, -2.838], [2.007, 8.027, -2.838], [0.0, 8.027, -1.419], [0.0, 0.0, -1.419], [0.0, 4.013, -1.419], [4.013, 8.027, -1.419], [4.013, 0.0, -1.419], [4.013, 4.013, -1.419], [0.0, 10.033, 0.0], [0.0, 2.007, 0.0], [0.0, 6.02, 0.0], [4.013, 10.033, 0.0], [4.013, 2.007, 0.0], [4.013, 6.02, 0.0], [2.007, 6.02, 1.419], [2.007, 10.033, 1.419], [2.007, 2.007, 1.419], [6.02, 6.02, 1.419], [6.02, 10.033, 1.419], [6.02, 2.007, 1.419], [2.007, 8.027, 2.838], [2.007, 12.04, 2.838], [2.007, 4.013, 2.838], [6.02, 8.027, 2.838], [6.02, 12.04, 2.838], [6.02, 4.013, 2.838], [4.013, 4.013, 4.257], [4.013, 8.027, 4.257], [4.013, 0.0, 4.257], [8.027, 4.013, 4.257], [8.027, 8.027, 4.257], [8.027, 0.0, 4.257], [4.012, 6.021, 5.633], [4.013, 10.034, 5.709], [4.014, 2.006, 5.709], [8.028, 6.021, 5.633], [8.027, 10.034, 5.709], [8.026, 2.006, 5.709], [2.007, 6.026, 7.026], [6.021, 6.023, 7.021], [6.02, 1.988, 7.16], [2.007, 1.989, 7.159], [2.007, 10.054, 7.161], [6.02, 10.053, 7.159], [6.02, 4.049, 8.532], [2.008, 4.046, 8.534], [2.009, 8.002, 8.546], [6.022, 7.998, 8.537], [6.02, 12.039, 8.651], [2.005, 12.043, 8.65], [8.028, 4.774, 9.824], [4.015, 4.775, 9.825], [-0.001, 7.269, 9.831], [4.018, 7.273, 9.832], [4.012, -0.011, 10.102], [-0.0, -0.006, 10.104], [1.994, 9.15, 11.298], [6.008, 9.144, 11.297], [6.012, 2.903, 11.311], [1.998, 2.907, 11.306], [8.014, 1.471, 12.132], [-0.008, 10.587, 12.148], [4.001, 10.587, 12.149], [4.006, 1.472, 12.124], [4.002, 4.305, 12.267], [4.009, 7.744, 12.28], [-0.008, 7.751, 12.274], [0.0, 4.298, 12.267], [1.994, 6.035, 13.166], [6.019, 6.02, 13.17], [6.009, -0.005, 13.401], [1.997, 0.011, 13.404], [-0.02, 2.926, 14.554], [-0.015, 9.134, 14.556], [4.0, 2.943, 14.552], [3.999, 9.14, 14.557], [6.001, 7.516, 15.618], [5.997, 1.485, 15.734], [1.996, 7.528, 15.639], [2.001, 1.506, 15.753], [6.009, 4.544, 15.63], [6.013, 10.548, 15.782], [1.982, 4.554, 15.605], [1.985, 10.557, 15.773], [-0.014, 6.043, 16.787], [-0.014, 0.027, 16.864], [3.996, 6.028, 16.783], [4.0, -0.01, 16.874], [6.009, 8.953, 18.009], [6.0, 3.058, 17.997], [1.998, 8.999, 18.018], [1.979, 3.121, 17.995], [3.991, 7.529, 19.178], [3.95, 1.531, 19.119], [0.007, 7.534, 19.182], [0.013, 1.537, 19.148], [4.006, 4.563, 19.149], [4.029, 10.504, 19.206], [-0.04, 4.563, 19.152], [-0.038, 10.527, 19.16], [6.003, 6.067, 20.388], [5.996, 0.081, 20.26], [1.995, 6.054, 20.378], [1.994, -0.061, 20.314], [4.005, 8.956, 21.562], [3.972, 3.063, 21.449], [0.022, 9.01, 21.528], [-0.024, 3.05, 21.476], [1.993, 7.537, 22.792], [2.005, 1.465, 22.539], [6.068, 7.543, 22.784], [5.931, 1.516, 22.57], [2.013, 4.548, 22.644], [2.014, 10.487, 22.717], [5.979, 4.529, 22.661], [6.014, 10.56, 22.485]]}}, {"contact_face": "(10-11)", "contact_strains_percent": [3.0, -4.9], "area_angstrom2": 80.5, "formula": "Ge89Pd30Sb30", "electron_barrier_eV": 0.62, "hole_barrier_eV": 0.04, "interface_energy_J_per_m2": 0.68, "rough_electron_barriers_at_the_semiconductors_upper_and_lower_faces_from_the_field_in_its_middle_eV": [0.55, 0.68], "k_mesh": [4, 4, 1], "largest_force_eV_per_angstrom": 0.08, "relaxation_settled": true, "thickest_mixed_layer_angstrom": 0.4, "contact_atoms": 60, "contact_atoms_over_3.6_angstrom_from_the_semiconductors": 40, "structure_from_the_learned_potential": {"lattice_angstrom": [[4.013, 8.027, 0.0], [-8.027, 4.013, 0.0], [-2.89, 2.095, 40.959]], "species": ["Sb", "Pd", "Sb", "Sb", "Pd", "Pd", "Pd", "Pd", "Pd", "Sb", "Sb", "Sb", "Pd", "Sb", "Pd", "Pd", "Sb", "Sb", "Ge", "Ge", "Ge", "Ge", "Ge", "Ge", "Ge", "Ge", "Ge", "Ge", "Ge", "Ge", "Ge", "Ge", "Ge", "Ge", "Ge", "Ge", "Ge", "Ge", "Ge", "Ge", "Ge", "Ge", "Ge", "Ge", "Ge", "Ge", "Ge", "Ge", "Ge", "Ge", "Ge", "Ge", "Ge", "Ge", "Ge", "Ge", "Ge", "Ge", "Ge", "Ge", "Ge", "Ge", "Ge", "Ge", "Ge", "Ge", "Ge", "Ge", "Ge", "Ge", "Ge", "Ge", "Ge", "Ge", "Ge", "Ge", "Ge", "Ge", "Ge", "Ge", "Ge", "Ge", "Ge", "Ge", "Ge", "Ge", "Ge", "Ge", "Ge", "Ge", "Ge", "Ge", "Ge", "Ge", "Ge", "Ge", "Ge", "Ge", "Ge", "Ge", "Ge", "Ge", "Ge", "Pd", "Ge", "Ge", "Ge", "Ge", "Pd", "Pd", "Sb", "Sb", "Sb", "Pd", "Pd", "Pd", "Sb", "Sb", "Sb", "Pd", "Pd", "Pd", "Sb", "Sb", "Sb", "Pd", "Pd", "Pd", "Sb", "Sb", "Sb", "Pd", "Pd", "Pd", "Sb", "Sb", "Sb", "Pd", "Pd", "Pd", "Sb", "Sb", "Sb", "Pd", "Pd", "Pd", "Sb", "Sb", "Sb"], "cartesian_positions_angstrom": [[-0.762, 7.902, -16.454], [-2.23, 5.605, -16.783], [-0.734, 1.247, -16.472], [-4.788, 6.573, -16.421], [-6.206, 4.253, -16.758], [1.793, 6.948, -16.703], [-1.502, 3.531, -15.1], [-1.535, 10.089, -15.052], [-5.494, 8.794, -15.04], [-2.29, 5.799, -14.075], [-6.182, 4.461, -14.057], [1.944, 7.165, -14.002], [-0.614, 1.371, -13.678], [-3.317, 2.105, -13.555], [-0.618, 7.758, -13.501], [-4.712, 6.605, -13.444], [-3.331, 8.985, -13.332], [0.656, 3.762, -13.293], [-0.03, 6.047, -11.711], [-4.068, 5.432, -11.338], [-0.063, 1.24, -11.289], [-3.967, 10.675, -11.255], [-3.97, 2.881, -11.137], [1.942, 6.074, -10.098], [-1.97, 5.95, -10.085], [-6.066, 5.896, -9.956], [-1.99, 2.037, -9.901], [-1.981, 10.145, -9.909], [1.993, 4.016, -8.677], [-1.988, 8.004, -8.661], [1.908, 8.012, -8.53], [-1.895, 4.047, -8.495], [-6.017, 4.023, -8.38], [-4.014, 8.027, -7.216], [-0.065, 8.023, -7.103], [0.086, 4.027, -7.094], [3.946, 8.018, -7.084], [-3.947, 4.032, -7.074], [0.002, 10.037, -5.679], [-4.006, 6.055, -5.696], [-4.021, 10.007, -5.701], [-0.001, 2.009, -5.679], [0.003, 6.027, -5.674], [2.007, 6.02, -4.257], [-2.007, 2.007, -4.257], [-2.007, 6.02, -4.257], [-2.007, 10.033, -4.257], [-6.02, 6.02, -4.257], [2.007, 8.027, -2.838], [-2.007, 4.013, -2.838], [-2.007, 8.027, -2.838], [-6.02, 4.013, -2.838], [-6.02, 8.027, -2.838], [-4.013, 8.027, -1.419], [0.0, 0.0, -1.419], [0.0, 4.013, -1.419], [0.0, 8.027, -1.419], [-4.013, 4.013, -1.419], [-4.013, 10.033, 0.0], [0.0, 2.007, 0.0], [0.0, 6.02, 0.0], [0.0, 10.033, 0.0], [-4.013, 6.02, 0.0], [-2.007, 6.02, 1.419], [-2.007, 10.033, 1.419], [-6.02, 6.02, 1.419], [2.007, 6.02, 1.419], [-2.007, 2.007, 1.419], [-2.007, 8.027, 2.838], [-6.02, 4.013, 2.838], [-6.02, 8.027, 2.838], [2.007, 8.027, 2.838], [-2.007, 4.013, 2.838], [0.0, 4.013, 4.257], [0.0, 8.027, 4.257], [-4.013, 4.013, 4.257], [-4.013, 8.027, 4.257], [0.0, 0.0, 4.257], [-0.003, 6.019, 5.681], [-0.01, 10.031, 5.681], [-4.003, 6.026, 5.689], [-4.018, 10.03, 5.692], [-0.013, 2.004, 5.681], [-6.028, 6.049, 7.094], [-2.025, 1.976, 7.109], [1.991, 5.994, 7.119], [-2.008, 10.017, 7.122], [-1.993, 6.052, 7.126], [-6.076, 4.032, 8.478], [-1.95, 4.01, 8.484], [1.886, 7.986, 8.553], [-5.972, 8.021, 8.581], [-1.966, 8.041, 8.628], [-4.009, 3.992, 9.794], [3.915, 7.98, 9.876], [0.032, 4.031, 9.972], [-3.978, 7.988, 10.063], [-0.023, 7.973, 10.167], [-0.01, 1.94, 11.289], [-3.973, 2.133, 11.364], [-3.689, 5.794, 11.424], [-3.909, 10.128, 11.508], [-0.242, 5.89, 11.619], [-4.69, 7.794, 12.543], [-6.018, 5.409, 12.564], [-1.948, 2.719, 12.674], [-1.884, 10.864, 12.758], [1.914, 5.845, 12.909], [2.865, 8.074, 13.128], [-2.067, 5.293, 13.2], [-2.924, 7.625, 14.708], [1.104, 8.991, 14.878], [-6.818, 6.32, 14.962], [-1.474, 10.021, 15.004], [-5.564, 8.712, 15.055], [-1.432, 3.271, 15.105], [-0.098, 5.559, 15.276], [-3.93, 4.232, 15.296], [-3.979, 10.849, 15.368], [-0.748, 7.815, 16.558], [-0.716, 1.062, 16.589], [-4.634, 6.51, 16.576], [-5.451, 8.733, 17.867], [-1.439, 10.036, 17.89], [-1.434, 3.339, 17.882], [-3.975, 11.022, 18.192], [-3.964, 4.305, 18.106], [0.008, 5.655, 18.106], [1.479, 7.942, 18.345], [-6.51, 5.279, 18.337], [-2.523, 6.626, 18.327], [0.757, 3.495, 19.635], [-3.261, 8.841, 19.665], [-3.283, 2.136, 19.654], [-4.0, 11.065, 20.998], [-4.005, 4.387, 20.949], [0.01, 5.71, 20.971], [-6.556, 5.341, 21.172], [-2.539, 6.677, 21.171], [1.478, 8.014, 21.183], [-1.081, 2.296, 21.391], [-5.094, 7.644, 21.387], [-1.076, 8.968, 21.418], [2.176, 5.867, 22.717], [-5.828, 3.184, 22.715], [-1.82, 4.538, 22.714], [-6.568, 5.381, 24.04], [-2.541, 6.722, 24.097], [1.453, 8.061, 24.084]]}, "structure_relaxed_in_r2scan": {"lattice_angstrom": [[4.013, 8.027, 0.0], [-8.027, 4.013, 0.0], [-2.876, 2.09, 40.846]], "species": ["Sb", "Pd", "Sb", "Sb", "Pd", "Pd", "Pd", "Pd", "Pd", "Sb", "Sb", "Sb", "Pd", "Sb", "Pd", "Pd", "Sb", "Sb", "Ge", "Ge", "Ge", "Ge", "Ge", "Ge", "Ge", "Ge", "Ge", "Ge", "Ge", "Ge", "Ge", "Ge", "Ge", "Ge", "Ge", "Ge", "Ge", "Ge", "Ge", "Ge", "Ge", "Ge", "Ge", "Ge", "Ge", "Ge", "Ge", "Ge", "Ge", "Ge", "Ge", "Ge", "Ge", "Ge", "Ge", "Ge", "Ge", "Ge", "Ge", "Ge", "Ge", "Ge", "Ge", "Ge", "Ge", "Ge", "Ge", "Ge", "Ge", "Ge", "Ge", "Ge", "Ge", "Ge", "Ge", "Ge", "Ge", "Ge", "Ge", "Ge", "Ge", "Ge", "Ge", "Ge", "Ge", "Ge", "Ge", "Ge", "Ge", "Ge", "Ge", "Ge", "Ge", "Ge", "Ge", "Ge", "Ge", "Ge", "Ge", "Ge", "Ge", "Ge", "Ge", "Pd", "Ge", "Ge", "Ge", "Ge", "Pd", "Pd", "Sb", "Sb", "Sb", "Pd", "Pd", "Pd", "Sb", "Sb", "Sb", "Pd", "Pd", "Pd", "Sb", "Sb", "Sb", "Pd", "Pd", "Pd", "Sb", "Sb", "Sb", "Pd", "Pd", "Pd", "Sb", "Sb", "Sb", "Pd", "Pd", "Pd", "Sb", "Sb", "Sb", "Pd", "Pd", "Pd", "Sb", "Sb", "Sb"], "cartesian_positions_angstrom": [[-0.77, 7.875, -16.426], [-2.226, 5.558, -16.758], [-0.737, 1.265, -16.474], [-4.782, 6.564, -16.384], [-6.222, 4.243, -16.706], [1.81, 6.946, -16.647], [-1.47, 3.511, -15.067], [-1.535, 10.069, -15.047], [-5.488, 8.791, -15.008], [-2.266, 5.74, -14.009], [-6.176, 4.379, -13.96], [1.946, 7.127, -13.917], [-0.608, 1.345, -13.676], [-3.309, 2.114, -13.547], [-0.624, 7.768, -13.519], [-4.71, 6.576, -13.493], [-3.313, 8.974, -13.274], [0.672, 3.733, -13.244], [-0.033, 6.032, -11.696], [-4.08, 5.452, -11.312], [-0.088, 1.212, -11.262], [-3.988, 10.665, -11.206], [-3.961, 2.904, -11.128], [1.924, 6.069, -10.06], [-1.983, 5.989, -10.073], [-6.096, 5.911, -9.956], [-2.0, 2.039, -9.882], [-1.968, 10.148, -9.906], [1.979, 4.017, -8.65], [-1.983, 8.021, -8.635], [1.902, 8.018, -8.514], [-1.898, 4.063, -8.498], [-6.016, 4.033, -8.382], [-4.018, 8.032, -7.206], [-0.059, 8.023, -7.084], [0.071, 4.035, -7.083], [3.951, 8.02, -7.087], [-3.951, 4.038, -7.08], [0.002, 10.042, -5.677], [-4.003, 6.056, -5.697], [-4.024, 10.01, -5.7], [-0.004, 2.011, -5.679], [0.004, 6.027, -5.663], [2.007, 6.02, -4.257], [-2.007, 2.007, -4.257], [-2.007, 6.02, -4.257], [-2.007, 10.033, -4.257], [-6.02, 6.02, -4.257], [2.007, 8.027, -2.838], [-2.007, 4.013, -2.838], [-2.007, 8.027, -2.838], [-6.02, 4.013, -2.838], [-6.02, 8.027, -2.838], [-4.013, 8.027, -1.419], [0.0, 0.0, -1.419], [0.0, 4.013, -1.419], [0.0, 8.027, -1.419], [-4.013, 4.013, -1.419], [-4.013, 10.033, 0.0], [0.0, 2.007, 0.0], [0.0, 6.02, 0.0], [0.0, 10.033, 0.0], [-4.013, 6.02, 0.0], [-2.007, 6.02, 1.419], [-2.007, 10.033, 1.419], [-6.02, 6.02, 1.419], [2.007, 6.02, 1.419], [-2.007, 2.007, 1.419], [-2.007, 8.027, 2.838], [-6.02, 4.013, 2.838], [-6.02, 8.027, 2.838], [2.007, 8.027, 2.838], [-2.007, 4.013, 2.838], [0.0, 4.013, 4.257], [0.0, 8.027, 4.257], [-4.013, 4.013, 4.257], [-4.013, 8.027, 4.257], [0.0, 0.0, 4.257], [-0.004, 6.02, 5.68], [-0.011, 10.03, 5.681], [-4.005, 6.027, 5.69], [-4.02, 10.03, 5.691], [-0.016, 2.001, 5.681], [-6.03, 6.04, 7.09], [-2.027, 1.97, 7.11], [1.99, 5.995, 7.114], [-2.011, 10.012, 7.12], [-1.996, 6.054, 7.126], [-6.069, 4.025, 8.48], [-1.964, 4.008, 8.476], [1.89, 7.977, 8.557], [-5.994, 8.017, 8.565], [-1.969, 8.047, 8.627], [-4.012, 3.978, 9.802], [3.924, 7.976, 9.882], [0.014, 4.021, 9.958], [-3.996, 7.956, 10.037], [-0.026, 7.964, 10.164], [0.008, 1.941, 11.307], [-3.941, 2.12, 11.377], [-3.729, 5.796, 11.434], [-3.863, 10.158, 11.531], [-0.274, 5.874, 11.593], [-4.584, 7.894, 12.511], [-5.999, 5.407, 12.583], [-1.922, 2.724, 12.691], [-1.846, 10.873, 12.754], [1.866, 5.794, 12.912], [2.825, 7.997, 13.0], [-2.088, 5.306, 13.209], [-2.896, 7.649, 14.706], [1.136, 8.982, 14.831], [-6.833, 6.309, 14.98], [-1.482, 10.085, 15.051], [-5.568, 8.713, 15.068], [-1.43, 3.322, 15.141], [-0.098, 5.628, 15.223], [-3.941, 4.289, 15.26], [-4.009, 10.915, 15.308], [-0.732, 7.853, 16.551], [-0.729, 1.056, 16.588], [-4.637, 6.535, 16.562], [-5.447, 8.74, 17.884], [-1.423, 10.044, 17.913], [-1.427, 3.314, 17.904], [-3.971, 11.019, 18.213], [-3.942, 4.312, 18.088], [-0.006, 5.637, 18.06], [1.462, 7.97, 18.297], [-6.512, 5.295, 18.291], [-2.529, 6.655, 18.266], [0.777, 3.503, 19.607], [-3.241, 8.839, 19.661], [-3.279, 2.148, 19.651], [-3.994, 11.044, 20.999], [-4.001, 4.378, 20.936], [0.019, 5.707, 20.922], [-6.553, 5.318, 21.112], [-2.54, 6.66, 21.134], [1.499, 8.005, 21.143], [-1.062, 2.285, 21.34], [-5.096, 7.634, 21.319], [-1.053, 8.948, 21.386], [2.169, 5.832, 22.665], [-5.822, 3.152, 22.657], [-1.782, 4.524, 22.646], [-6.562, 5.339, 23.987], [-2.497, 6.698, 24.06], [1.474, 8.031, 24.037]]}}], "notes_on_the_results": {"notes": ["at hole barriers under 0.02 eV the Fermi level is inside r²SCAN's own valence band, whose holes may hold the barrier up", "the search could add or remove atoms at the chemical potentials given, as if from a reservoir, and the interface energy includes what that gained; had the two crystals been their only source, with pure elements left over, the same cells would give 0.83 J/m², or less if those elements reacted in turn"]}, "run_times": ["structure search with the learned potential PET-MAD, 4 runs (149 to 188 atoms): 646 to 1,151 s each on 16 vCPUs (AMD EPYC).", "r²SCAN relaxation in our DFT code, 3 runs (179 to 188 atoms): 218 to 371 s each on 60 vCPUs (Intel Xeon).", "r²SCAN single point in our DFT code (180 atoms): 533 s on 60 vCPUs (AMD EPYC).", "r²SCAN single point in our DFT code, 3 runs (149 to 188 atoms): 149 to 176 s each on 60 vCPUs (AMD EPYC, Intel Xeon).", "r²SCAN relaxation in our DFT code (149 atoms): 272 s on 16 vCPUs (AMD EPYC)."]}